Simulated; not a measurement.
{"formula": "BaSr2Ga2Sn2", "space_group": "Immm", "property": "Mössbauer parameters", "of": {"nucleus": "119Sn"}, "method": {"name": "r²SCAN", "program": "dft", "known_error": "In our tests its isomer shifts missed 27 measured ones by 0.12 mm/s on average, and its splittings were typically a quarter off, and too large for tin(II)."}, "notes": ["The parameters are for atoms at rest. Velocities are for the γ ray of 23.87 keV. The splitting has the sign of eQVzz, for the excited level's tabulated quadrupole moment Q of −132 mb (Stone, IAEA, INDC(NDS)-0833, 2021).", "The isomer shift is against CaSnO₃ or SnO₂, from the density at the nucleus by a straight line that is fitted to the measured shifts of 27 sites. How well it ranks similar crystals hasn't been tested.", "Spin–orbit coupling is left out, which can move the gradients at and beside Sn. In our tests it moved some heavy elements' by next to nothing, and Bi's in Bi₂Se₃ by over half.", "Where the asymmetry is near 1, the signs and Vzz's axis say little."], "values": {"sites": {"Sn": {"isomer_shift_mm_per_s": 1.88, "quadrupole_splitting_mm_per_s": 0.9, "Vzz_1e21_V_per_m2": 9.38, "asymmetry": 0.99}}}, "structure": {"cell": {"a": 4.502, "b": 5.08, "c": 19.744}, "sites": [["Ba", "2a", 0, 0, 0], ["Sr", "4j", 0.5, 0, 0.1811], ["Ga", "4i", 0, 0, 0.4377], ["Sn", "4j", 0.5, 0, 0.3587]], "relaxed_in": "r²SCAN", "starting_structure": "a calculated one from the Open Quantum Materials Database"}, "ground_state": {"method": "r²SCAN", "program": "dft", "energy_above_hull_meV_per_atom": 0, "magnetic_order": "none"}, "notes_on_the_results": {"notes": ["At Sn the asymmetry is so near 1 that the quadrupole splitting and Vzz have no sign.", "By Löwdin's projections, Sn's valence shell holds 1.28 s and 3.05 p electrons, of which the p orbital along the axis of Vzz holds 0.87 electrons, and the two across it 1.09 each on average. These counts move charge from anions to cations, so they compare only between sites with like neighbours, and to about 0.03 electron. In our tests such counts followed large changes of a gradient, but not always those of about 10%. In a few test crystals an s electron was worth about +3.6 mm/s of shift, and a p electron −0.4."]}, "run_times": {"this_property": ["r²SCAN single point with electric field gradients, 2 runs (7 atoms): 14 s (1,125 k-points) and 18 s (1,728 k-points) on 16 vCPUs (AMD EPYC).", "r²SCAN single point (7 atoms, 480 k-points): 28 s on 4 vCPUs (AMD EPYC).", "Together these used 10 vCPU-minutes."]}}